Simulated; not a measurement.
{"formula": "Re2P", "space_group": "Pnma", "property": "relaxed structure and ground state", "method": {"name": "RPBE", "program": "dft", "in_general": "The crystal is relaxed with density functional theory in a plane-wave PAW code, using RPBE, a GGA functional, with spin. DFT starts from a learned potential's guess (PET-MAD or PET-OMat) where that lies near the starting structure, and from the starting structure too where the guess goes far. A few collinear magnetic orders are tried wherever a moment survives, and the relaxation keeps the starting symmetry unless such an order lowers it. All this is at 0 K, for perfectly ordered crystals, without zero-point energy, spin–orbit coupling, a Hubbard U or long-range dispersion forces."}, "structure": {"cell": {"a": 5.583, "b": 2.968, "c": 10.148}, "sites": [["Re", "4c", 0.147, 0.25, 0.213], ["Re", "4c", 0.174, 0.25, 0.9353], ["P", "4c", 0.0974, 0.25, 0.6019]], "relaxed_in": "RPBE", "starting_structure": "a measured one from the Crystallography Open Database", "before_relaxation": {"space_group": "Pnma", "cell": {"a": 5.54, "b": 2.939, "c": 10.04}, "sites": [["Re", "4c", 0.148, 0.25, 0.215], ["Re", "4c", 0.1705, 0.25, 0.9345], ["P", "4c", 0.105, 0.25, 0.61]]}}, "values": {"volume_Å3_per_atom": 14.01, "density_g_per_cm3": 15.94, "formation_energy_eV_per_atom": -0.262, "band_gap_eV": 0.0, "magnetic_order": "none"}, "measured": ["Measured at an unlisted temperature: a = 5.540 Å, b = 2.939 Å and c = 10.040 Å (Wyckoff, Crystal Structures, volume 1, 1963; COD 9009204). The relaxed volume is 2.9% larger. In the measured cell, the relaxed fractional coordinates put every atom within 0.10 Å of its measured place."], "notes_on_the_results": {"notes": ["Relaxed Re₂P: space group Pnma, 12 atoms in the primitive cell, 14.01 Å³ per atom, 15.94 g/cm³", "Neighbours: Re1 has 4 P (2 at 2.35 and 2 at 2.76 Å, the nearest two 78° apart) and 9 Re at 2.77 to 2.97 Å. Re2 has 3 P (1 at 2.39 and 2 at 2.59 Å) and 9 Re at 2.77 to 2.97 Å [1 more P at 3.24 Å]. P has 7 Re at 2.35 to 2.76 Å and 2 P at 2.77 Å.", "Formation energy: −0.262 eV per atom, from hcp Re (space group P6_3/mmc) and black P (space group Cmce; measured enthalpies usually start from red P or else from white P, which lies higher).", "Magnetism: no moments. No lower state came from starting with parallel spins.", "Band gap (RPBE): none, so it is a metal. The density of states at the Fermi level, averaged over about 0.1 eV, is 0.47 per eV per atom."]}, "run_times": {"this_calculation": ["RPBE single point, 5 runs (12 atoms): from 8 s (60 k-points, spin-polarised) to 17 s (546 k-points) on 4 vCPUs (AMD EPYC), summing to 62 s.", "RPBE relaxation (12 atoms, 240 k-points, 9 steps): 11 s on 16 vCPUs (AMD EPYC).", "RPBE single point with band energies (12 atoms, 270 k-points, bands at 252 k-points): 13 s on 16 vCPUs (AMD EPYC).", "Together these used 11 vCPU-minutes."]}}